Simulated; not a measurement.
{"formula": "SrCa2Se3", "space_group": "P-3m1", "property": "band gap", "method": {"name": "HSE06, without phonons or spin–orbit coupling, but for the values that name the coupling", "program": "dft", "known_error": "In our tests on 150 semiconductors to which it gave 1 to 4 eV, HSE06 missed the measured gap by 0.3 eV on average, and was up to about 1 eV too narrow in ionic ones."}, "notes": ["The change that spin–orbit coupling makes to the gap is from HSE06 made self-consistent with it.", "In our tests on 16 gaps under 4 eV, HSE06 with the coupling was 0.2 eV narrower than measured on average, and it can be 1 eV narrower in an ionic crystal."], "values": {"band_gap_eV": 2.97, "gap_type": "indirect", "valence_top_at": "Γ", "conduction_bottom_at": "M", "least_direct_gap_eV": 3.86, "least_direct_gap_at": "M", "band_gap_with_spin_orbit_eV": 2.83, "least_direct_gap_with_spin_orbit_eV": 3.74}, "structure": {"cell": {"a": 4.255, "c": 10.437}, "sites": [["Sr", "1a", 0, 0, 0], ["Ca", "2d", "1/3", "2/3", 0.3388], ["Se", "1b", 0, 0, 0.5], ["Se", "2d", "1/3", "2/3", 0.8217]], "relaxed_in": "r²SCAN+rVV10", "starting_structure": "a calculated one from the Open Quantum Materials Database"}, "ground_state": {"method": "r²SCAN+rVV10", "program": "dft", "energy_above_hull_meV_per_atom": 9, "band_gap_eV": 2.47, "magnetic_order": "none"}, "run_times": {"this_property": ["HSE06 single point with band energies (6 atoms, 81 k-points, bands at 2 k-points): 15 s on 16 vCPUs (AMD EPYC).", "r²SCAN+SOC single point with band energies (6 atoms, 50 k-points, with a search for the band edges over many further k-points): 7 s on 16 vCPUs (AMD EPYC).", "HSE06+SOC single point with band energies (6 atoms, 81 k-points, bands at 1 k-point): 2.1 min on 16 vCPUs (AMD EPYC).", "r²SCAN single point, 2 runs (6 atoms): 6 s (81 k-points) and 8 s (243 k-points) on 4 vCPUs (AMD EPYC).", "r²SCAN single point with band energies, 2 runs (6 atoms, 81 k-points): 7 s (bands at 11 k-points) and 13 s (bands at 58 k-points) on 4 vCPUs (AMD EPYC).", "Together these used 42 vCPU-minutes."]}}